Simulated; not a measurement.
{"material": "amorphous Tm₂O₃ on GaN", "family": "amorphous insulators on GaN and silicon carbide", "design": {"channel": "GaN", "host": "Tm", "guest": null, "share": 0.5, "nitrogen": 0}, "what": "one periodic stack of amorphous Tm₂O₃ and GaN(0001), with two interfaces", "formula": "Ga120Tm42H18N120O72", "method": "Quenched from the melt with the learned potential PET-MAD, and partly relaxed in r²SCAN (our DFT code) with the channel's inner planes held. The barriers use this stack's line-up, HSE06 edges for the channel, and dielectric-dependent PBE0 edges for the vibrating glass. The channel is two mirrored halves, whose backs are capped with hydrogen and face each other across a gap.", "check_against_measurements": {"summary": "Barriers for holes were compared with 18 photoemission values from three groups, mostly of simple oxides on GaN. A change of insulator within one group's values was 0.63 eV off, against 1.03 eV for predicting no change, but among the metal oxides alone it was hardly better than predicting no change. Barriers for electrons failed the same check (1.6 eV off, no better than no change), and oxynitrides, the interface's own dipole and the other properties are unchecked.", "properties": {"barrier for holes": {"bar": "missed, with an error in a change of 0.63 eV, where 0.5 was allowed and predicting no change gives 1.03", "least_change_taken_as_resolved": "0.65 eV"}}, "failed": {"barrier for electrons": "an error in a change of 1.63 eV, against a bar of 0.50 and 1.60 for predicting no change"}}, "known_limit": "Against 12 measured cases on GaN and SiC, ten of this method's conduction edges were within about 0.8 eV, as often high as low. MgO's was about 3 eV too low, and that of an oxide of Al and Ti 1.5 eV too high. So a change in the barrier for electrons between insulators was no better than predicting none. Where our DFT code holds a lanthanide's 4f shell in the core, it uses pslibrary's PAW files with an added f projector. That projector was set by agreement with VASP, so a repeat in VASP isn't wholly independent.", "caveats": ["The learned potential treated Tm as Lu. DFT has Tm with its 4f shell in the core, so the edges leave out any 4f levels.", "By our own rule, a cell is partly crystallised if its cations' strongest Bragg peak is over half a perfect crystal's. Glassy ones have 0.15 to 0.4 of it, and some lie between.", "The hybrid's gaps of these glasses can miss those of real films by about 2 eV either way. Silica's is 9.9 eV against a measured 8.9 (Afanas'ev and Stesmans, 2000), and MgO's barriers on GaN are 2.3 eV for holes and 0.1 for electrons, against a measured 1.2 and 2.8 (Supardan and colleagues, 2019)."], "quench_ps": 13.8, "partly_crystallised": false, "strongest_bragg_peak_of_the_cations": 0.283, "barriers_ev": {"electrons": 1.356, "holes": 1.149}, "r2scan_gap_at_one_k_point_ev": 2.006, "largest_force_left_ev_angstrom": 0.141, "structure_from_learned_potential": {"lattice_angstrom": [[9.567, 5.524, 0.0], [-9.567, 5.524, 0.0], [0.0, 0.0, 45.4]], "sites_fractional": [["Ga", 0.0004, 0.4965, 0.6193], ["Ga", 0.1615, 0.8307, 0.6187], ["Ga", 0.9988, 0.0017, 0.6183], ["Ga", 0.1621, 0.3289, 0.6163], ["Ga", 0.3321, 0.6654, 0.6164], ["Ga", 0.3317, 0.1646, 0.6171], ["Ga", 0.4917, 0.4936, 0.6166], ["Ga", 0.6649, 0.8347, 0.6185], ["Ga", 0.4962, 0.9984, 0.6194], ["Ga", 0.6651, 0.3333, 0.6182], ["Ga", 0.8296, 0.663, 0.6169], ["Ga", 0.8291, 0.1659, 0.6177], ["N", 0.1631, 0.665, 0.6042], ["N", 0.3299, 0.9952, 0.6043], ["N", 0.1654, 0.1644, 0.6031], ["N", 0.3276, 0.4971, 0.6027], ["N", 0.4993, 0.835, 0.6041], ["N", 0.4989, 0.3314, 0.6032], ["N", 0.6625, 0.665, 0.6046], ["N", 0.8315, 0.9993, 0.6041], ["N", 0.6606, 0.1641, 0.6043], ["N", 0.8337, 0.4985, 0.6043], ["N", 0.996, 0.8319, 0.6044], ["N", 0.9963, 0.3307, 0.6034], ["Ga", 0.1656, 0.6663, 0.5611], ["Ga", 0.3332, 0.9991, 0.5611], ["Ga", 0.1665, 0.1663, 0.5604], ["Ga", 0.3325, 0.4996, 0.5601], ["Ga", 0.5003, 0.8342, 0.5609], ["Ga", 0.5002, 0.333, 0.5605], ["Ga", 0.6662, 0.6668, 0.561], ["Ga", 0.8334, 1.0, 0.561], ["Ga", 0.6656, 0.1661, 0.5611], ["Ga", 0.8337, 0.4995, 0.561], ["Ga", 0.9999, 0.8335, 0.561], ["Ga", 0.9995, 0.3333, 0.5607], ["N", 0.0, 0.5, 0.5467], ["N", 0.1667, 0.8333, 0.5467], ["N", 0.0, 0.0, 0.5467], ["N", 0.1667, 0.3333, 0.5467], ["N", 0.3333, 0.6667, 0.5467], ["N", 0.3333, 0.1667, 0.5467], ["N", 0.5, 0.5, 0.5467], ["N", 0.6667, 0.8333, 0.5467], ["N", 0.5, 0.0, 0.5467], ["N", 0.6667, 0.3333, 0.5467], ["N", 0.8333, 0.6667, 0.5467], ["N", 0.8333, 0.1667, 0.5467], ["Ga", 0.0, 0.5, 0.5036], ["Ga", 0.1667, 0.8333, 0.5036], ["Ga", 0.0, 0.0, 0.5036], ["Ga", 0.1667, 0.3333, 0.5036], ["Ga", 0.3333, 0.6667, 0.5036], ["Ga", 0.3333, 0.1667, 0.5036], ["Ga", 0.5, 0.5, 0.5036], ["Ga", 0.6667, 0.8333, 0.5036], ["Ga", 0.5, 0.0, 0.5036], ["Ga", 0.6667, 0.3333, 0.5036], ["Ga", 0.8333, 0.6667, 0.5036], ["Ga", 0.8333, 0.1667, 0.5036], ["N", 0.1667, 0.6667, 0.4895], ["N", 0.3333, 1.0, 0.4895], ["N", 0.1667, 0.1667, 0.4895], ["N", 0.3333, 0.5, 0.4895], ["N", 0.5, 0.8333, 0.4895], ["N", 0.5, 0.3333, 0.4895], ["N", 0.6667, 0.6667, 0.4895], ["N", 0.8333, 1.0, 0.4895], ["N", 0.6667, 0.1667, 0.4895], ["N", 0.8333, 0.5, 0.4895], ["N", 0.0, 0.8333, 0.4895], ["N", 1.0, 0.3333, 0.4895], ["Ga", 0.1667, 0.6667, 0.4464], ["Ga", 0.3333, 1.0, 0.4464], ["Ga", 0.1667, 0.1667, 0.4464], ["Ga", 0.3333, 0.5, 0.4464], ["Ga", 0.5, 0.8333, 0.4464], ["Ga", 0.5, 0.3333, 0.4464], ["Ga", 0.6667, 0.6667, 0.4464], ["Ga", 0.8333, 1.0, 0.4464], ["Ga", 0.6667, 0.1667, 0.4464], ["Ga", 0.8333, 0.5, 0.4464], ["Ga", 0.0, 0.8333, 0.4464], ["Ga", 1.0, 0.3333, 0.4464], ["N", 0.0, 0.5, 0.4323], ["N", 0.1667, 0.8333, 0.4323], ["N", 0.0, 0.0, 0.4323], ["N", 0.1667, 0.3333, 0.4323], ["N", 0.3333, 0.6667, 0.4323], ["N", 0.3333, 0.1667, 0.4323], ["N", 0.5, 0.5, 0.4323], ["N", 0.6667, 0.8333, 0.4323], ["N", 0.5, 0.0, 0.4323], ["N", 0.6667, 0.3333, 0.4323], ["N", 0.8333, 0.6667, 0.4323], ["N", 0.8333, 0.1667, 0.4323], ["Ga", 0.0, 0.5, 0.3892], ["Ga", 0.1667, 0.8333, 0.3892], ["Ga", 0.0, 0.0, 0.3892], ["Ga", 0.1667, 0.3333, 0.3892], ["Ga", 0.3333, 0.6667, 0.3892], ["Ga", 0.3333, 0.1667, 0.3892], ["Ga", 0.5, 0.5, 0.3892], ["Ga", 0.6667, 0.8333, 0.3892], ["Ga", 0.5, 0.0, 0.3892], ["Ga", 0.6667, 0.3333, 0.3892], ["Ga", 0.8333, 0.6667, 0.3892], ["Ga", 0.8333, 0.1667, 0.3892], ["N", 0.1667, 0.6667, 0.3751], ["N", 0.3333, 1.0, 0.3751], ["N", 0.1667, 0.1667, 0.3751], ["N", 0.3333, 0.5, 0.3751], ["N", 0.5, 0.8333, 0.3751], ["N", 0.5, 0.3333, 0.3751], ["N", 0.6667, 0.6667, 0.3751], ["N", 0.8333, 1.0, 0.3751], ["N", 0.6667, 0.1667, 0.3751], ["N", 0.8333, 0.5, 0.3751], ["N", 0.0, 0.8333, 0.3751], ["N", 1.0, 0.3333, 0.3751], ["H", 0.3333, 1.0, 0.3526], ["H", 0.1667, 0.1667, 0.3526], ["H", 0.3333, 0.5, 0.3526], ["H", 0.5, 0.8333, 0.3526], ["H", 0.6667, 0.6667, 0.3526], ["H", 0.6667, 0.1667, 0.3526], ["H", 0.8333, 0.5, 0.3526], ["H", 0.0, 0.8333, 0.3526], ["H", 1.0, 0.3333, 0.3526], ["Ga", 0.0036, 0.5039, 0.0006], ["Ga", 0.1725, 0.8368, 0.002], ["Ga", 0.006, 0.0037, 0.9985], ["Ga", 0.1697, 0.3338, 0.0069], ["Ga", 0.3368, 0.6722, 0.0073], ["Ga", 0.3417, 0.1712, 0.9963], ["Ga", 0.5143, 0.5061, 0.9953], ["Ga", 0.6669, 0.837, 0.0005], ["Ga", 0.5033, 0.0072, 0.0032], ["Ga", 0.675, 0.3393, 0.0012], ["Ga", 0.8433, 0.6723, 0.9973], ["Ga", 0.8343, 0.1642, 0.9994], ["N", 0.1692, 0.6667, 0.0161], ["N", 0.3352, 0.0072, 0.0151], ["N", 0.1768, 0.1713, 0.014], ["N", 0.3413, 0.5039, 0.0113], ["N", 0.5017, 0.8373, 0.0161], ["N", 0.5036, 0.3382, 0.0128], ["N", 0.673, 0.6704, 0.0127], ["N", 0.8371, 0.0008, 0.0141], ["N", 0.6742, 0.1723, 0.0154], ["N", 0.8405, 0.5082, 0.0149], ["N", 0.0051, 0.8377, 0.0139], ["N", 0.0025, 0.334, 0.0141], ["Ga", 0.1652, 0.6667, 0.0587], ["Ga", 0.3333, 0.0017, 0.0575], ["Ga", 0.1681, 0.1644, 0.0574], ["Ga", 0.3365, 0.5004, 0.058], ["Ga", 0.5022, 0.8355, 0.0588], ["Ga", 0.4998, 0.3334, 0.0561], ["Ga", 0.6682, 0.6667, 0.056], ["Ga", 0.8343, 0.0003, 0.0569], ["Ga", 0.6683, 0.1682, 0.0577], ["Ga", 0.8338, 0.5019, 0.0572], ["Ga", 0.9994, 0.8333, 0.0567], ["Ga", 0.9981, 0.333, 0.0578], ["N", 0.0, 0.5, 0.0713], ["N", 0.1667, 0.8333, 0.0713], ["N", 0.0, 0.0, 0.0713], ["N", 0.1667, 0.3333, 0.0713], ["N", 0.3333, 0.6667, 0.0713], ["N", 0.3333, 0.1667, 0.0713], ["N", 0.5, 0.5, 0.0713], ["N", 0.6667, 0.8333, 0.0713], ["N", 0.5, 0.0, 0.0713], ["N", 0.6667, 0.3333, 0.0713], ["N", 0.8333, 0.6667, 0.0713], ["N", 0.8333, 0.1667, 0.0713], ["Ga", 0.0, 0.5, 0.1144], ["Ga", 0.1667, 0.8333, 0.1144], ["Ga", 0.0, 0.0, 0.1144], ["Ga", 0.1667, 0.3333, 0.1144], ["Ga", 0.3333, 0.6667, 0.1144], ["Ga", 0.3333, 0.1667, 0.1144], ["Ga", 0.5, 0.5, 0.1144], ["Ga", 0.6667, 0.8333, 0.1144], ["Ga", 0.5, 0.0, 0.1144], ["Ga", 0.6667, 0.3333, 0.1144], ["Ga", 0.8333, 0.6667, 0.1144], ["Ga", 0.8333, 0.1667, 0.1144], ["N", 0.1667, 0.6667, 0.1285], ["N", 0.3333, 1.0, 0.1285], ["N", 0.1667, 0.1667, 0.1285], ["N", 0.3333, 0.5, 0.1285], ["N", 0.5, 0.8333, 0.1285], ["N", 0.5, 0.3333, 0.1285], ["N", 0.6667, 0.6667, 0.1285], ["N", 0.8333, 1.0, 0.1285], ["N", 0.6667, 0.1667, 0.1285], ["N", 0.8333, 0.5, 0.1285], ["N", 0.0, 0.8333, 0.1285], ["N", 1.0, 0.3333, 0.1285], ["Ga", 0.1667, 0.6667, 0.1716], ["Ga", 0.3333, 1.0, 0.1716], ["Ga", 0.1667, 0.1667, 0.1716], ["Ga", 0.3333, 0.5, 0.1716], ["Ga", 0.5, 0.8333, 0.1716], ["Ga", 0.5, 0.3333, 0.1716], ["Ga", 0.6667, 0.6667, 0.1716], ["Ga", 0.8333, 1.0, 0.1716], ["Ga", 0.6667, 0.1667, 0.1716], ["Ga", 0.8333, 0.5, 0.1716], ["Ga", 0.0, 0.8333, 0.1716], ["Ga", 1.0, 0.3333, 0.1716], ["N", 0.0, 0.5, 0.1857], ["N", 0.1667, 0.8333, 0.1857], ["N", 0.0, 0.0, 0.1857], ["N", 0.1667, 0.3333, 0.1857], ["N", 0.3333, 0.6667, 0.1857], ["N", 0.3333, 0.1667, 0.1857], ["N", 0.5, 0.5, 0.1857], ["N", 0.6667, 0.8333, 0.1857], ["N", 0.5, 0.0, 0.1857], ["N", 0.6667, 0.3333, 0.1857], ["N", 0.8333, 0.6667, 0.1857], ["N", 0.8333, 0.1667, 0.1857], ["Ga", 0.0, 0.5, 0.2288], ["Ga", 0.1667, 0.8333, 0.2288], ["Ga", 0.0, 0.0, 0.2288], ["Ga", 0.1667, 0.3333, 0.2288], ["Ga", 0.3333, 0.6667, 0.2288], ["Ga", 0.3333, 0.1667, 0.2288], ["Ga", 0.5, 0.5, 0.2288], ["Ga", 0.6667, 0.8333, 0.2288], ["Ga", 0.5, 0.0, 0.2288], ["Ga", 0.6667, 0.3333, 0.2288], ["Ga", 0.8333, 0.6667, 0.2288], ["Ga", 0.8333, 0.1667, 0.2288], ["N", 0.1667, 0.6667, 0.2429], ["N", 0.3333, 1.0, 0.2429], ["N", 0.1667, 0.1667, 0.2429], ["N", 0.3333, 0.5, 0.2429], ["N", 0.5, 0.8333, 0.2429], ["N", 0.5, 0.3333, 0.2429], ["N", 0.6667, 0.6667, 0.2429], ["N", 0.8333, 1.0, 0.2429], ["N", 0.6667, 0.1667, 0.2429], ["N", 0.8333, 0.5, 0.2429], ["N", 0.0, 0.8333, 0.2429], ["N", 1.0, 0.3333, 0.2429], ["H", 0.3333, 1.0, 0.2654], ["H", 0.1667, 0.1667, 0.2654], ["H", 0.3333, 0.5, 0.2654], ["H", 0.5, 0.8333, 0.2654], ["H", 0.6667, 0.6667, 0.2654], ["H", 0.6667, 0.1667, 0.2654], ["H", 0.8333, 0.5, 0.2654], ["H", 0.0, 0.8333, 0.2654], ["H", 1.0, 0.3333, 0.2654], ["O", 0.6608, 0.8357, 0.6597], ["O", 0.4655, 0.6981, 0.8441], ["O", 0.3224, 0.4762, 0.7681], ["O", 0.6086, 0.1309, 0.7199], ["O", 0.6685, 0.6069, 0.8337], ["Tm", 0.5051, 0.1891, 0.6847], ["O", 0.9839, 0.2922, 0.9093], ["Tm", 0.5062, 0.9695, 0.7528], ["O", 0.8643, 0.6966, 0.9565], ["O", 0.5983, 0.5552, 0.7735], ["O", 0.8201, 0.6545, 0.6591], ["O", 0.2661, 0.627, 0.7144], ["O", 0.4804, 0.5437, 0.7132], ["Tm", 0.8558, 0.9561, 0.7374], ["O", 0.3359, 0.1597, 0.6572], ["O", 0.9303, 0.414, 0.7191], ["Tm", 0.0933, 0.6106, 0.7382], ["Tm", 0.3069, 0.8084, 0.6825], ["Tm", 0.5142, 0.9814, 0.8237], ["O", 0.9958, 0.4772, 0.66], ["O", 0.0132, 0.0083, 0.6588], ["O", 0.3069, 0.8826, 0.7271], ["O", 0.7095, 0.7155, 0.8883], ["Tm", 0.6519, 0.4401, 0.8067], ["O", 0.5967, 0.4329, 0.889], ["Tm", 0.1247, 0.287, 0.7626], ["O", 0.1436, 0.8801, 0.9086], ["Tm", 0.3318, 0.9763, 0.9358], ["Tm", 0.1799, 0.2543, 0.8456], ["O", 0.1855, 0.636, 0.905], ["Tm", 0.3401, 0.7571, 0.8758], ["O", 0.3055, 0.8952, 0.848], ["O", 0.8156, 0.1649, 0.6578], ["O", 0.8073, 0.9233, 0.824], ["O", 0.8993, 0.5077, 0.8992], ["O", 0.1972, 0.8169, 0.9634], ["Tm", 0.3763, 0.169, 0.8063], ["Tm", 0.9804, 0.297, 0.6867], ["O", 0.7937, 0.7711, 0.7118], ["O", 0.1747, 0.0664, 0.8272], ["O", 0.3588, 0.1898, 0.7153], ["Tm", 0.4556, 0.3719, 0.745], ["O", 0.026, 0.0618, 0.8771], ["Tm", 0.2237, 0.0061, 0.7454], ["Tm", 0.4916, 0.5228, 0.8645], ["O", 0.7887, 0.9546, 0.9159], ["O", 0.6558, 0.2068, 0.9116], ["O", 0.6784, 0.037, 0.8555], ["O", 0.8615, 0.117, 0.7135], ["Tm", 0.7982, 0.6377, 0.7473], ["O", 0.9743, 0.6768, 0.7151], ["O", 0.47, 0.4885, 0.6567], ["Tm", 0.6764, 0.006, 0.6868], ["Tm", 0.0728, 0.4563, 0.8793], ["Tm", 0.1367, 0.9403, 0.8664], ["O", 0.7987, 0.4476, 0.8385], ["O", 0.8311, 0.1607, 0.9591], ["Tm", 0.989, 0.1154, 0.924], ["O", 0.4643, 0.7675, 0.786], ["O", 0.6597, 0.0654, 0.7872], ["O", 0.1537, 0.6029, 0.8393], ["Tm", 0.7107, 0.2493, 0.8655], ["O", 0.011, 0.5091, 0.9611], ["O", 0.0638, 0.9958, 0.7182], ["O", 0.4876, 0.9943, 0.663], ["O", 0.9175, 0.3042, 0.7765], ["O", 0.5463, 0.1838, 0.8338], ["O", 0.1279, 0.3424, 0.8112], ["O", 0.1531, 0.6131, 0.7831], ["O", 0.1509, 0.8225, 0.6601], ["Tm", 0.3079, 0.4948, 0.682], ["O", 0.1655, 0.3187, 0.7142], ["Tm", 0.808, 0.5972, 0.8689], ["Tm", 0.9666, 0.4562, 0.8104], ["O", 0.9946, 0.7767, 0.8397], ["Tm", 0.1752, 0.7876, 0.8093], ["Tm", 0.4357, 0.6597, 0.7429], ["O", 0.8392, 0.5064, 0.778], ["Tm", 0.7505, 0.3052, 0.7495], ["O", 0.5016, 0.0137, 0.9641], ["Tm", 0.5495, 0.3411, 0.9325], ["Tm", 0.7859, 0.9253, 0.8703], ["Tm", 0.1848, 0.1644, 0.6851], ["Tm", 0.9786, 0.9185, 0.8022], ["O", 0.4029, 0.3562, 0.8311], ["O", 0.6792, 0.438, 0.7212], ["O", 0.0387, 0.0433, 0.9605], ["Tm", 0.045, 0.6783, 0.9318], ["O", 0.3593, 0.9725, 0.7886], ["O", 0.5959, 0.8671, 0.7274], ["O", 0.9697, 0.0801, 0.7771], ["O", 0.2656, 0.1971, 0.7694], ["O", 0.1541, 0.3169, 0.6574], ["Tm", 0.6348, 0.0029, 0.9334], ["Tm", 0.7082, 0.7252, 0.936], ["Tm", 0.6363, 0.7356, 0.8035], ["O", 0.7005, 0.363, 0.9619], ["O", 0.448, 0.906, 0.9079], ["Tm", 0.84, 0.4926, 0.6846], ["O", 0.336, 0.6673, 0.6569], ["O", 0.3668, 0.1765, 0.9551], ["Tm", 0.8528, 0.1355, 0.8084], ["O", 0.5511, 0.2775, 0.7737], ["O", 0.9128, 0.2928, 0.8449], ["O", 0.8048, 0.8052, 0.7729], ["O", 0.0738, 0.8348, 0.7742], ["O", 0.2629, 0.4345, 0.8723], ["Tm", 0.6396, 0.6544, 0.6793], ["Tm", 0.9837, 0.8327, 0.6838], ["Tm", 0.8528, 0.3418, 0.9354], ["O", 0.5433, 0.517, 0.9546], ["O", 0.6281, 0.8276, 0.9615], ["O", 0.6674, 0.3409, 0.659], ["Tm", 0.2943, 0.563, 0.8095]]}, "structure_after_r2scan": {"lattice_angstrom": [[9.567, 5.524, 0.0], [-9.567, 5.524, 0.0], [0.0, 0.0, 45.4]], "sites_fractional": [["Ga", 0.9974, 0.4943, 0.619], ["Ga", 0.1587, 0.8287, 0.6176], ["Ga", 0.9963, 0.9991, 0.6181], ["Ga", 0.1598, 0.3269, 0.616], ["Ga", 0.3301, 0.6638, 0.6162], ["Ga", 0.3285, 0.1618, 0.6169], ["Ga", 0.4891, 0.4915, 0.6169], ["Ga", 0.6627, 0.8319, 0.6181], ["Ga", 0.4929, 0.9953, 0.6191], ["Ga", 0.6608, 0.3293, 0.6181], ["Ga", 0.8266, 0.6605, 0.6169], ["Ga", 0.8258, 0.163, 0.6166], ["N", 0.161, 0.6627, 0.6039], ["N", 0.3277, 0.9935, 0.6038], ["N", 0.163, 0.1625, 0.6028], ["N", 0.3257, 0.4956, 0.6026], ["N", 0.4974, 0.8329, 0.6038], ["N", 0.4957, 0.3294, 0.6032], ["N", 0.6599, 0.6623, 0.6043], ["N", 0.8294, 0.9967, 0.6037], ["N", 0.6572, 0.1614, 0.6038], ["N", 0.8302, 0.4955, 0.6042], ["N", 0.9928, 0.8293, 0.6039], ["N", 0.9942, 0.3287, 0.6031], ["Ga", 0.1654, 0.6659, 0.561], ["Ga", 0.3332, 0.9991, 0.561], ["Ga", 0.1663, 0.1661, 0.5605], ["Ga", 0.3324, 0.4994, 0.5603], ["Ga", 0.5001, 0.8342, 0.5609], ["Ga", 0.4999, 0.3329, 0.5607], ["Ga", 0.6658, 0.6664, 0.5611], ["Ga", 0.8332, 0.9996, 0.561], ["Ga", 0.665, 0.1659, 0.561], ["Ga", 0.8334, 0.4993, 0.5612], ["Ga", 0.9993, 0.8333, 0.561], ["Ga", 0.9994, 0.3332, 0.5606], ["N", 0.0, 0.5, 0.5467], ["N", 0.1667, 0.8333, 0.5467], ["N", 0.0, 0.0, 0.5467], ["N", 0.1667, 0.3333, 0.5467], ["N", 0.3333, 0.6667, 0.5467], ["N", 0.3333, 0.1667, 0.5467], ["N", 0.5, 0.5, 0.5467], ["N", 0.6667, 0.8333, 0.5467], ["N", 0.5, 0.0, 0.5467], ["N", 0.6667, 0.3333, 0.5467], ["N", 0.8333, 0.6667, 0.5467], ["N", 0.8333, 0.1667, 0.5467], ["Ga", 0.0, 0.5, 0.5036], ["Ga", 0.1667, 0.8333, 0.5036], ["Ga", 0.0, 0.0, 0.5036], ["Ga", 0.1667, 0.3333, 0.5036], ["Ga", 0.3333, 0.6667, 0.5036], ["Ga", 0.3333, 0.1667, 0.5036], ["Ga", 0.5, 0.5, 0.5036], ["Ga", 0.6667, 0.8333, 0.5036], ["Ga", 0.5, 0.0, 0.5036], ["Ga", 0.6667, 0.3333, 0.5036], ["Ga", 0.8333, 0.6667, 0.5036], ["Ga", 0.8333, 0.1667, 0.5036], ["N", 0.1667, 0.6667, 0.4895], ["N", 0.3333, 1.0, 0.4895], ["N", 0.1667, 0.1667, 0.4895], ["N", 0.3333, 0.5, 0.4895], ["N", 0.5, 0.8333, 0.4895], ["N", 0.5, 0.3333, 0.4895], ["N", 0.6667, 0.6667, 0.4895], ["N", 0.8333, 1.0, 0.4895], ["N", 0.6667, 0.1667, 0.4895], ["N", 0.8333, 0.5, 0.4895], ["N", 0.0, 0.8333, 0.4895], ["N", 1.0, 0.3333, 0.4895], ["Ga", 0.1667, 0.6667, 0.4464], ["Ga", 0.3333, 1.0, 0.4464], ["Ga", 0.1667, 0.1667, 0.4464], ["Ga", 0.3333, 0.5, 0.4464], ["Ga", 0.5, 0.8333, 0.4464], ["Ga", 0.5, 0.3333, 0.4464], ["Ga", 0.6667, 0.6667, 0.4464], ["Ga", 0.8333, 1.0, 0.4464], ["Ga", 0.6667, 0.1667, 0.4464], ["Ga", 0.8333, 0.5, 0.4464], ["Ga", 0.0, 0.8333, 0.4464], ["Ga", 1.0, 0.3333, 0.4464], ["N", 0.0, 0.5, 0.4323], ["N", 0.1667, 0.8333, 0.4323], ["N", 0.0, 0.0, 0.4323], ["N", 0.1667, 0.3333, 0.4323], ["N", 0.3333, 0.6667, 0.4323], ["N", 0.3333, 0.1667, 0.4323], ["N", 0.5, 0.5, 0.4323], ["N", 0.6667, 0.8333, 0.4323], ["N", 0.5, 0.0, 0.4323], ["N", 0.6667, 0.3333, 0.4323], ["N", 0.8333, 0.6667, 0.4323], ["N", 0.8333, 0.1667, 0.4323], ["Ga", 0.0, 0.5, 0.3892], ["Ga", 0.1667, 0.8333, 0.3892], ["Ga", 0.0, 0.0, 0.3892], ["Ga", 0.1667, 0.3333, 0.3892], ["Ga", 0.3333, 0.6667, 0.3892], ["Ga", 0.3333, 0.1667, 0.3892], ["Ga", 0.5, 0.5, 0.3892], ["Ga", 0.6667, 0.8333, 0.3892], ["Ga", 0.5, 0.0, 0.3892], ["Ga", 0.6667, 0.3333, 0.3892], ["Ga", 0.8333, 0.6667, 0.3892], ["Ga", 0.8333, 0.1667, 0.3892], ["N", 0.1667, 0.6667, 0.3751], ["N", 0.3333, 1.0, 0.3751], ["N", 0.1667, 0.1667, 0.3751], ["N", 0.3333, 0.5, 0.3751], ["N", 0.5, 0.8333, 0.3751], ["N", 0.5, 0.3333, 0.3751], ["N", 0.6667, 0.6667, 0.3751], ["N", 0.8333, 1.0, 0.3751], ["N", 0.6667, 0.1667, 0.3751], ["N", 0.8333, 0.5, 0.3751], ["N", 0.0, 0.8333, 0.3751], ["N", 1.0, 0.3333, 0.3751], ["H", 0.3333, 1.0, 0.3526], ["H", 0.1667, 0.1667, 0.3526], ["H", 0.3333, 0.5, 0.3526], ["H", 0.5, 0.8333, 0.3526], ["H", 0.6667, 0.6667, 0.3526], ["H", 0.6667, 0.1667, 0.3526], ["H", 0.8333, 0.5, 0.3526], ["H", 0.0, 0.8333, 0.3526], ["H", 1.0, 0.3333, 0.3526], ["Ga", 0.0037, 0.5038, 0.0004], ["Ga", 0.1723, 0.8363, 0.0018], ["Ga", 0.0059, 0.0033, 0.9984], ["Ga", 0.169, 0.3333, 0.0063], ["Ga", 0.3369, 0.6728, 0.0063], ["Ga", 0.3413, 0.1706, 0.9961], ["Ga", 0.5141, 0.5048, 0.995], ["Ga", 0.6657, 0.8357, 0.0004], ["Ga", 0.5026, 0.0065, 0.0031], ["Ga", 0.6755, 0.3391, 0.0015], ["Ga", 0.8434, 0.6719, 0.9972], ["Ga", 0.8335, 0.1625, 0.9992], ["N", 0.1695, 0.6666, 0.016], ["N", 0.3349, 0.0069, 0.0151], ["N", 0.1766, 0.1712, 0.0139], ["N", 0.3413, 0.5038, 0.0112], ["N", 0.5015, 0.837, 0.0162], ["N", 0.5037, 0.3375, 0.0128], ["N", 0.6727, 0.6693, 0.0126], ["N", 0.8365, 0.9995, 0.0141], ["N", 0.6739, 0.1714, 0.0154], ["N", 0.841, 0.5083, 0.0149], ["N", 0.0052, 0.8373, 0.0139], ["N", 0.0017, 0.3331, 0.014], ["Ga", 0.1655, 0.6667, 0.0584], ["Ga", 0.3331, 0.0017, 0.0573], ["Ga", 0.1682, 0.1646, 0.0572], ["Ga", 0.3365, 0.5006, 0.0576], ["Ga", 0.5019, 0.8353, 0.0586], ["Ga", 0.4996, 0.3333, 0.0559], ["Ga", 0.6683, 0.6666, 0.0559], ["Ga", 0.8341, 0.0, 0.0567], ["Ga", 0.6682, 0.168, 0.0576], ["Ga", 0.834, 0.5021, 0.0571], ["Ga", 0.9994, 0.8332, 0.0565], ["Ga", 0.998, 0.3329, 0.0575], ["N", 0.0, 0.5, 0.0713], ["N", 0.1667, 0.8333, 0.0713], ["N", 0.0, 0.0, 0.0713], ["N", 0.1667, 0.3333, 0.0713], ["N", 0.3333, 0.6667, 0.0713], ["N", 0.3333, 0.1667, 0.0713], ["N", 0.5, 0.5, 0.0713], ["N", 0.6667, 0.8333, 0.0713], ["N", 0.5, 0.0, 0.0713], ["N", 0.6667, 0.3333, 0.0713], ["N", 0.8333, 0.6667, 0.0713], ["N", 0.8333, 0.1667, 0.0713], ["Ga", 0.0, 0.5, 0.1144], ["Ga", 0.1667, 0.8333, 0.1144], ["Ga", 0.0, 0.0, 0.1144], ["Ga", 0.1667, 0.3333, 0.1144], ["Ga", 0.3333, 0.6667, 0.1144], ["Ga", 0.3333, 0.1667, 0.1144], ["Ga", 0.5, 0.5, 0.1144], ["Ga", 0.6667, 0.8333, 0.1144], ["Ga", 0.5, 0.0, 0.1144], ["Ga", 0.6667, 0.3333, 0.1144], ["Ga", 0.8333, 0.6667, 0.1144], ["Ga", 0.8333, 0.1667, 0.1144], ["N", 0.1667, 0.6667, 0.1285], ["N", 0.3333, 1.0, 0.1285], ["N", 0.1667, 0.1667, 0.1285], ["N", 0.3333, 0.5, 0.1285], ["N", 0.5, 0.8333, 0.1285], ["N", 0.5, 0.3333, 0.1285], ["N", 0.6667, 0.6667, 0.1285], ["N", 0.8333, 1.0, 0.1285], ["N", 0.6667, 0.1667, 0.1285], ["N", 0.8333, 0.5, 0.1285], ["N", 0.0, 0.8333, 0.1285], ["N", 1.0, 0.3333, 0.1285], ["Ga", 0.1667, 0.6667, 0.1716], ["Ga", 0.3333, 1.0, 0.1716], ["Ga", 0.1667, 0.1667, 0.1716], ["Ga", 0.3333, 0.5, 0.1716], ["Ga", 0.5, 0.8333, 0.1716], ["Ga", 0.5, 0.3333, 0.1716], ["Ga", 0.6667, 0.6667, 0.1716], ["Ga", 0.8333, 1.0, 0.1716], ["Ga", 0.6667, 0.1667, 0.1716], ["Ga", 0.8333, 0.5, 0.1716], ["Ga", 0.0, 0.8333, 0.1716], ["Ga", 1.0, 0.3333, 0.1716], ["N", 0.0, 0.5, 0.1857], ["N", 0.1667, 0.8333, 0.1857], ["N", 0.0, 0.0, 0.1857], ["N", 0.1667, 0.3333, 0.1857], ["N", 0.3333, 0.6667, 0.1857], ["N", 0.3333, 0.1667, 0.1857], ["N", 0.5, 0.5, 0.1857], ["N", 0.6667, 0.8333, 0.1857], ["N", 0.5, 0.0, 0.1857], ["N", 0.6667, 0.3333, 0.1857], ["N", 0.8333, 0.6667, 0.1857], ["N", 0.8333, 0.1667, 0.1857], ["Ga", 0.0, 0.5, 0.2288], ["Ga", 0.1667, 0.8333, 0.2288], ["Ga", 0.0, 0.0, 0.2288], ["Ga", 0.1667, 0.3333, 0.2288], ["Ga", 0.3333, 0.6667, 0.2288], ["Ga", 0.3333, 0.1667, 0.2288], ["Ga", 0.5, 0.5, 0.2288], ["Ga", 0.6667, 0.8333, 0.2288], ["Ga", 0.5, 0.0, 0.2288], ["Ga", 0.6667, 0.3333, 0.2288], ["Ga", 0.8333, 0.6667, 0.2288], ["Ga", 0.8333, 0.1667, 0.2288], ["N", 0.1667, 0.6667, 0.2429], ["N", 0.3333, 1.0, 0.2429], ["N", 0.1667, 0.1667, 0.2429], ["N", 0.3333, 0.5, 0.2429], ["N", 0.5, 0.8333, 0.2429], ["N", 0.5, 0.3333, 0.2429], ["N", 0.6667, 0.6667, 0.2429], ["N", 0.8333, 1.0, 0.2429], ["N", 0.6667, 0.1667, 0.2429], ["N", 0.8333, 0.5, 0.2429], ["N", 0.0, 0.8333, 0.2429], ["N", 1.0, 0.3333, 0.2429], ["H", 0.3333, 1.0, 0.2654], ["H", 0.1667, 0.1667, 0.2654], ["H", 0.3333, 0.5, 0.2654], ["H", 0.5, 0.8333, 0.2654], ["H", 0.6667, 0.6667, 0.2654], ["H", 0.6667, 0.1667, 0.2654], ["H", 0.8333, 0.5, 0.2654], ["H", 0.0, 0.8333, 0.2654], ["H", 1.0, 0.3333, 0.2654], ["O", 0.657, 0.8304, 0.6589], ["O", 0.4699, 0.6927, 0.8448], ["O", 0.3276, 0.4758, 0.7689], ["O", 0.6109, 0.129, 0.7183], ["O", 0.6639, 0.5943, 0.834], ["Tm", 0.4932, 0.1768, 0.685], ["O", 0.982, 0.2873, 0.9089], ["Tm", 0.5045, 0.9713, 0.7509], ["O", 0.8624, 0.6933, 0.9565], ["O", 0.6051, 0.5487, 0.7745], ["O", 0.8143, 0.6504, 0.6586], ["O", 0.2511, 0.6253, 0.7148], ["O", 0.4729, 0.547, 0.7138], ["Tm", 0.8523, 0.9521, 0.7369], ["O", 0.3273, 0.1526, 0.6567], ["O", 0.9106, 0.3956, 0.7172], ["Tm", 0.0661, 0.5759, 0.7395], ["Tm", 0.2929, 0.8008, 0.6822], ["Tm", 0.5145, 0.9851, 0.8213], ["O", 0.9888, 0.4725, 0.6593], ["O", 0.0091, 0.003, 0.6583], ["O", 0.3242, 0.9134, 0.7228], ["O", 0.704, 0.7061, 0.8882], ["Tm", 0.657, 0.4305, 0.8067], ["O", 0.5961, 0.4212, 0.888], ["Tm", 0.127, 0.2858, 0.7625], ["O", 0.1405, 0.8793, 0.9085], ["Tm", 0.3292, 0.9748, 0.9354], ["Tm", 0.1644, 0.2481, 0.8463], ["O", 0.185, 0.6387, 0.9045], ["Tm", 0.3413, 0.7562, 0.8748], ["O", 0.3077, 0.8968, 0.8463], ["O", 0.8079, 0.158, 0.6563], ["O", 0.8011, 0.9186, 0.8229], ["O", 0.8978, 0.5026, 0.8997], ["O", 0.1957, 0.8154, 0.9632], ["Tm", 0.3703, 0.1705, 0.8063], ["Tm", 0.972, 0.2896, 0.6854], ["O", 0.7937, 0.7655, 0.712], ["O", 0.1673, 0.0642, 0.8268], ["O", 0.3531, 0.1946, 0.7146], ["Tm", 0.4589, 0.3754, 0.7448], ["O", 0.0154, 0.0513, 0.8765], ["Tm", 0.2223, 0.0072, 0.7451], ["Tm", 0.487, 0.5123, 0.865], ["O", 0.7813, 0.9463, 0.9153], ["O", 0.653, 0.204, 0.9123], ["O", 0.6711, 0.0341, 0.8541], ["O", 0.8575, 0.1064, 0.7109], ["Tm", 0.8021, 0.6363, 0.7478], ["O", 0.9756, 0.6686, 0.7143], ["O", 0.4657, 0.487, 0.6567], ["Tm", 0.6691, 0.9999, 0.6856], ["Tm", 0.0702, 0.4565, 0.8796], ["Tm", 0.1341, 0.9357, 0.8656], ["O", 0.8077, 0.4461, 0.8386], ["O", 0.8296, 0.1551, 0.9589], ["Tm", 0.9837, 0.1074, 0.9232], ["O", 0.4676, 0.7736, 0.7868], ["O", 0.6637, 0.0831, 0.7843], ["O", 0.157, 0.6019, 0.8393], ["Tm", 0.7093, 0.247, 0.8655], ["O", 0.0133, 0.5082, 0.9609], ["O", 0.0594, 0.9917, 0.7178], ["O", 0.4794, 0.9867, 0.6617], ["O", 0.9277, 0.3073, 0.7743], ["O", 0.5521, 0.1927, 0.8318], ["O", 0.1246, 0.3418, 0.8106], ["O", 0.1607, 0.6093, 0.7826], ["O", 0.1424, 0.8171, 0.6584], ["Tm", 0.3022, 0.4929, 0.6821], ["O", 0.1578, 0.3196, 0.7138], ["Tm", 0.8079, 0.5939, 0.8684], ["Tm", 0.9741, 0.4515, 0.8104], ["O", 0.9901, 0.7723, 0.8395], ["Tm", 0.1768, 0.7843, 0.8074], ["Tm", 0.4209, 0.6593, 0.7432], ["O", 0.8455, 0.4989, 0.7771], ["Tm", 0.7431, 0.2927, 0.7501], ["O", 0.4976, 0.0097, 0.9641], ["Tm", 0.5525, 0.3367, 0.9322], ["Tm", 0.7718, 0.9144, 0.8693], ["Tm", 0.1782, 0.1614, 0.6851], ["Tm", 0.9739, 0.9124, 0.8021], ["O", 0.3881, 0.3511, 0.8315], ["O", 0.6745, 0.4381, 0.7211], ["O", 0.0378, 0.0405, 0.9603], ["Tm", 0.0439, 0.6777, 0.9316], ["O", 0.3545, 0.9729, 0.7868], ["O", 0.5896, 0.8617, 0.7264], ["O", 0.9693, 0.0767, 0.7765], ["O", 0.2658, 0.1971, 0.769], ["O", 0.1505, 0.3146, 0.6568], ["Tm", 0.6316, 0.9996, 0.9334], ["Tm", 0.7048, 0.7212, 0.936], ["Tm", 0.6315, 0.7237, 0.8031], ["O", 0.7024, 0.3618, 0.9623], ["O", 0.4459, 0.9054, 0.9075], ["Tm", 0.8282, 0.4837, 0.6841], ["O", 0.331, 0.6646, 0.6565], ["O", 0.367, 0.1761, 0.955], ["Tm", 0.8512, 0.1327, 0.8068], ["O", 0.5475, 0.2733, 0.7728], ["O", 0.9142, 0.2846, 0.8446], ["O", 0.8002, 0.8016, 0.7725], ["O", 0.0668, 0.8259, 0.7733], ["O", 0.258, 0.433, 0.8721], ["Tm", 0.635, 0.6518, 0.6803], ["Tm", 0.9801, 0.8272, 0.6837], ["Tm", 0.8534, 0.3385, 0.9357], ["O", 0.5422, 0.5132, 0.9544], ["O", 0.6234, 0.8232, 0.9616], ["O", 0.6559, 0.3309, 0.6586], ["Tm", 0.2974, 0.5562, 0.811]]}, "definitions": "The barrier for holes is the channel's valence edge less the insulator's, and that for electrons is the insulator's conduction edge less the channel's. By our own rule, the glass's valence edge passes over one filled level for every 20 anions, which in oxides usually puts it 0.2 to 0.7 eV under the highest, and with nitrogen can put it further. Its conduction edge passes over up to as many empty levels that are spread over fewer than ten atoms.", "run_times": ["r²SCAN and HSE06 on the channel's crystal in our DFT code (4 atoms): 11 s on 16 vCPUs (Intel Xeon).", "melt, quench and vibrations of the glass with PET-MAD, 6 runs (100 atoms): 1,040 to 2,305 s each on 4 vCPUs (AMD EPYC, Intel Xeon).", "r²SCAN relaxation of the glass in our DFT code, 6 runs (100 atoms): 101 to 878 s each on 16 vCPUs (AMD EPYC, Intel Xeon).", "levels of the glass in our DFT code, once with HSE06 and twice with dielectric-dependent PBE0, 6 runs (100 atoms): 205 to 472 s each on 16 vCPUs (AMD EPYC, Intel Xeon).", "melt and quench of the insulator on the channel with PET-MAD, 10 runs (282 atoms): 677 to 1,463 s each on 16 vCPUs (AMD EPYC, Intel Xeon).", "r²SCAN relaxation of the stack in our DFT code, 10 runs (372 atoms): 335 to 984 s each on 16 vCPUs (AMD EPYC, Intel Xeon)."]}